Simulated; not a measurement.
{"formula": "Ti2Co2Au", "space_group": "P4/mbm", "property": "magnetic ordering temperature, exchange couplings and magnons", "method": {"name": "r²SCAN linear response, with a classical Monte Carlo", "program": "The DFT code and UppASD 6.0.2"}, "notes": ["The spins are turned slightly, with all the electrons free to relax, and the energy is mapped on E = −Σ J e·e over pairs of unit vectors, so a positive J favours parallel spins.", "The Curie–Weiss temperature is much rougher than an ordering temperature, and can have the wrong sign where couplings compete.", "A coupling's neighbours are the number of such pairs that an atom of its first site has, on average.", "The values leave out spin–orbit coupling.", "The remaining notes are on the crystal's structure and ground state.", "r²SCAN puts the magnetic metals Cr, Fe and Co too low in energy beside many of their compounds, so one that has been made can seem unstable, most of all where that element is among its competing phases.", "r²SCAN can give a metal moments that are too large, or that the real one lacks, and can choose the wrong order."], "caution": "Some of these results are doubtful; see the notes after them.", "values": {"neel_temperature_K": 201, "mean_field_temperature_K": 246, "curie_weiss_temperature_K": 157, "model_keeps_the_order": true, "magnon_bandwidth_meV": 291, "fastest_magnon_speed_km_per_s": 58, "slowest_magnon_speed_km_per_s": 30, "mean_spins_by_hirshfeld_partitioning_μB": {"Co": 0.66}, "chief_couplings": [{"pair": "Co–Co", "distance_Å": 2.56, "neighbours": 1, "spins": "parallel", "J_meV": 6.0}, {"pair": "Co–Co", "distance_Å": 2.92, "neighbours": 2, "spins": "parallel", "J_meV": 11.2}, {"pair": "Co–Co", "distance_Å": 3.79, "neighbours": 4, "spins": "opposed", "J_meV": 0.23}, {"pair": "Co–Co", "distance_Å": 3.89, "neighbours": 2, "spins": "parallel", "J_meV": -1.8}, {"pair": "Co–Co", "distance_Å": 4.79, "neighbours": 8, "spins": "opposed", "J_meV": -0.9}, {"pair": "Co–Co", "distance_Å": 5.36, "neighbours": 2, "spins": "parallel", "J_meV": 2.0}, {"pair": "Co–Co", "distance_Å": 5.84, "neighbours": 2, "spins": "parallel", "J_meV": 6.8}, {"pair": "Co–Co", "distance_Å": 8.76, "neighbours": 2, "spins": "parallel", "J_meV": 1.8}]}, "structure": {"cell": {"a": 6.86, "c": 2.92}, "sites": [["Ti", "4g", 0.1636, 0.6636, 0], ["Co", "4h", 0.3679, 0.8679, 0.5], ["Au", "2b", 0, 0, 0.5]], "relaxed_in": "r²SCAN", "starting_structure": "a calculated one from the Open Quantum Materials Database"}, "ground_state": {"method": "r²SCAN", "program": "dft", "energy_above_hull_meV_per_atom": 83, "magnetic_order": "antiferromagnetic"}, "notes_on_the_results": {"notes": ["In this calculation it is a metal. The moment on Ti (0.10 μB) counts as induced, and not as a spin. Induced moments are by Hirshfeld's partitioning. The spins of Co are given the atoms' own moments, by Hirshfeld's partitioning, since the DFT code's figure for the moment that turns with each is much smaller, or of the other sign. The magnons depend on that choice, and are rough.", "All of one atom's couplings add up to: Co +63.6 meV. In such a sum each counts as positive where it favours this order. The model fades them out between 12 and 24 Å, and each sum is of the faded ones, though the chief couplings are given whole. In the model, parallel spins lie 12 meV per spin above this order, with the structure held.", "In the model this order is stable against every small turn, so no spiral, canting or other order lies lower.", "Moments this small change their size as they turn, which the model leaves out, so the temperatures may be wrong by a factor of two or more.", "The magnons are from linear spin-wave theory without anisotropy. The higher magnons would be broadened by the electrons' spin flips. The model holds these small moments at a fixed size, so its magnons may be far off.", "The response is on a k-mesh of 833 points, with a smearing of 0.1 eV.", "A metal's distant couplings converge slowly. In our test on 142 metals of up to 16 atoms, by the force theorem, a k-mesh 1.5 times as fine, with the couplings faded out by 36 Å, changed the mean-field temperature by a median 1%. It changed those stiffnesses and magnon speeds that we would give as values by a median 3%, and one in ten by over 14%, and it reversed the order's stability against small turns in 9 of the metals."]}, "run_times": {"this_property": ["r²SCAN single point (10 atoms, 108 k-points, spin-polarised, light settings): 13 s on 4 vCPUs (AMD EPYC).", "r²SCAN single point with exchange couplings (10 atoms, 833 k-points, spin-polarised): 12 min on 16 vCPUs (Intel Xeon).", "UppASD, classical Heisenberg Monte Carlo temperature scan with the model's ground state and spin waves (4 spins and 3,322 couplings per cell, supercells of some thousands of spins): 5.3 min on 4 vCPUs (Intel Xeon).", "Together these used 3.6 vCPU-hours."]}}